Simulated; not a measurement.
{"formula": "Cu2CdSnS4", "space_group": "I-42m", "property": "point defect", "of": {"defect": "Ni on Sn's site"}, "method": {"name": "HSE06 supercell at one k-point, with the atoms relaxed from where r²SCAN left them after a search in PBEsol, and corrected for its size", "program": "VASP 6.6.1, with our DFT code for the band gap and the permittivities, our DFT code for the step to the valence-band top and the gap's change on relaxing, and pydefect 0.10.1 for the correction", "known_error": "Twelve levels of V to Ni in five semiconductors, none an oxide or halide, lay 0.2 eV too near the valence band on average and up to 0.75; those tests had no relaxation in the hybrid. Any check of this hybrid's levels against measurement, here or in the notes, used r²SCAN's step from the supercell's highest filled level to the valence-band top. None was repeated with the hybrid's own step, which is used here. That step is calculated in our DFT code, and is taken to be the same in VASP."}, "notes": ["Charges from +2 to −4 were calculated, in a supercell of 48 atoms whose images lie 10.4 Å apart. There, at one mean-value k-point, away from Γ, VASP relaxed 33 defect structures with PBEsol, and then, with r²SCAN, the best at each charge that the defect held. A relaxation stops, often at its first step in the second functional, once it is predicted to gain under 4 meV more in the first or 8 meV in the second, and that gain is counted. One that runs out of steps may have up to 50 meV left. The size correction (after Kumagai and Oba) uses a static permittivity of 11.6 to 11.7 by axis, from our DFT code's perturbation theory with r²SCAN. That functional gives this crystal a direct gap of only 0.29 eV, so the permittivity is a rough one, from a coarse k-mesh that avoids the points of high symmetry.", "Where Ni has a partly filled d or f shell, its levels are less sure, since its starting structures and spins are r²SCAN's, and a hybrid too can misplace such a shell.", "Only the nearest neighbours are listed, so longer bonds may be left out.", "The remaining notes are on the crystal's structure and ground state.", "r²SCAN puts Cu's and Ag's filled d levels too high, so such a compound's gap is typically 0.6 to 1.1 eV too narrow, and can close."], "caution": "Some of these results are doubtful; see the notes after them.", "values": {"host_band_gap_eV": 1.21, "stable_charges": null, "transition_levels": [{"charges": "+1/0", "above_valence_band_eV": null, "below_conduction_band_eV": null}, {"charges": "0/-1", "above_valence_band_eV": null, "below_conduction_band_eV": null}, {"charges": "-1/-2", "above_valence_band_eV": 0.74, "below_conduction_band_eV": 0.46}], "capture_of_a_carrier": {"charge_before": -2, "captures": "hole", "zero_phonon_line_eV": 0.74, "relaxation_energy_eV": 0.16, "mean_phonon_energy_meV": 24, "huang_rhys_factor": null, "classical_barrier_to_nonradiative_capture_eV": null, "emission_peak_if_radiative_eV": 0.58, "emission_width_at_300_K_eV": 0.22}}, "structure": {"cell": {"a": 5.582, "c": 10.882}, "sites": [["Cu", "4d", 0, 0.5, 0.25], ["Cd", "2a", 0, 0, 0], ["Sn", "2b", 0, 0, 0.5], ["S", "8i", 0.2416, 0.2416, 0.3603]], "relaxed_in": "r²SCAN", "starting_structure": "a calculated one from the Materials Project"}, "ground_state": {"method": "r²SCAN", "program": "our DFT code", "energy_above_hull_meV_per_atom": 6, "magnetic_order": "none"}, "notes_on_the_results": {"notes": ["VASP then relaxed the perfect cell and seven of the defect's structures in HSE06, on the same lattice. The perfect cell's atoms moved by up to 0.04 Å, which gained 0.15 eV, and the defect's structures were given the same moves beforehand. The valence-band top is the perfect cell's highest level, moved by HSE06's own step from its k-point to the true top. The gap of 1.21 eV is HSE06's by our DFT code on r²SCAN's structure, plus the 0.14 eV by which relaxing widened it in the crystal's own cell. These values leave out spin–orbit coupling, which narrows the ground state's gap by 0.03 eV. The step from the perfect cell's highest filled level to the valence-band top is 0.17 eV, by two HSE06 runs in our DFT code: the relaxed perfect supercell at its one k-point, and the crystal's own cell on a k-mesh, with its atoms given that part of the supercell's moves which keeps the crystal's symmetry. Having only one k-point shifts that level, usually downwards through the exact exchange, and counting the step from it cancels that error.", "With r²SCAN, VASP also ran the states that are stable or nearly so in a larger supercell, of 128 atoms whose images lie 15.6 Å apart, but at a charge of 0, a filled level lies too near an empty one there to be sure that it holds its electrons. So they all keep the first cell's energies, of which that state's is less sure than usual.", "As the Fermi level rises through the gap, the defect's charge seems to go from +1 to 0, then −1, then −2. (+1/0) isn't settled: at a charge of 0, a further hole may well be held like the one before it, but this method can't show by how much. The charge of +1 may not be stable at all, since the state at a charge of 0 may lie lower. (0/−1) isn't settled: at a charge of 0, a further hole may well be held like the one before it, but this method can't show by how much. (−1/−2) lies 0.74 eV above the valence-band top and 0.46 eV below the conduction-band bottom.", "Counting from the valence-band top, the study from r²SCAN's energies, in HSE06's gap of 1.07 eV on r²SCAN's structure, has (+2/0) at 0.34 eV; (0/−1) at 0.39 eV.", "At a charge of −2, with two unpaired electrons and 85% of the atoms' spin on one Ni, it has 4 S at 2.31 Å, where Sn had 4 S at 2.42 Å. At a charge of −1, with three unpaired electrons and 58% of the atoms' spin on one Ni, it has 4 S at 2.27 Å, where Sn had 4 S at 2.42 Å. At a charge of +1, with one unpaired electron and 60% of the atoms' spin on one Ni, it has 4 S at 2.27 Å, where Sn had 4 S at 2.42 Å.", "In HSE06 some of the charge is in a band at a charge of −3, so that state is left out.", "At a charge of −4 the run of a structure that isn't among the stable ones in r²SCAN didn't finish soundly, and is left out.", "The defect's own relaxation in HSE06 gained 0.04 eV at +2, 0.09 eV at +1, 0.05 eV at 0, 0.06 eV at −1 and 0.08 eV at −2. At a charge of +1 a carrier has a wide orbital, which in so small a cell gains up to 0.13 eV too much by exchange with itself, so it may be bound that much less.", "At a charge of −2 the defect can capture a hole from the valence-band top, which frees 0.74 eV. The atoms then move, by 2.4 amu^½ Å in mass-weighted distance, and give 0.16 eV to phonons, so the emission peaks at 0.58 eV. Of that relaxation, 0.05 eV is the correction for the cell's size, mostly for the ions' polarisation beyond it. The motion and its forces are only those within the cell. By the forces that set off that motion, the phonons' mean energy is 24 meV. That makes the band 0.15 eV wide at half its height in the cold, and 0.22 eV at 300 K. The classical barrier to capture and the Huang–Rhys factor are too sensitive to the small forces that were left on the initial structure to be given. Any error in HSE06's gap passes into these energies. Stiff modes rule the phonons' mean energy, so a Huang–Rhys factor made from it would be a lower bound. This isn't the light of a transition within Ni's own d or f shells, which wasn't calculated. In our one test, HSE06 put the emission of C in GaN 0.6 eV too low.", "These further numbers aren't settled. By HSE06's own states, at +2, +1, 0, −1, −2 and −3, (0/−1) lies 0.50 eV inside the valence band, and (+1/−1) lies 0.05 eV above the valence-band top. The energy of so spread a hole depends on the cell. At its one k-point, the perfect crystal's highest filled level lies 0.17 eV below the valence-band top, and the hole gains up to 0.13 eV by exchange with itself."]}, "run_times": {"this_property": ["Our DFT code, HSE06 single point with band energies (8 atoms, 5×5×5 k-mesh, bands at 2 k-points): 56 s on 16 vCPUs (AMD EPYC).", "Our DFT code, r²SCAN single point with band energies (8 atoms, 147 k-points, bands at 4 k-points): 10 s on 4 vCPUs (AMD EPYC).", "Our DFT code, r²SCAN DFPT permittivity and Born charges with their ground state (8 atoms, 75 k-points): 9.0 min on 4 vCPUs (AMD EPYC).", "Our DFT code, r²SCAN DFPT Γ-point phonons with their ground state (8 atoms, 75 k-points): 8.0 min on 16 vCPUs (AMD EPYC).", "pydefect, finite-size charge corrections, 45 runs: 2 to 4 s each on 4 vCPUs, summing to 1.8 min.", "Our DFT code, HSE06 single point of the perfect supercell for the step to the valence-band top (48 atoms, 1 k-point): 67 s on 16 vCPUs (Intel Xeon).", "Our DFT code, HSE06 single point with band edges, on the relaxed atoms, for the step to the valence-band top (8 atoms, 125 k-points): 68 s on 16 vCPUs (Intel Xeon).", "Our DFT code, HSE06 single point with band edges for the step to the valence-band top (8 atoms, 125 k-points): 28 s on 16 vCPUs (Intel Xeon).", "Its runs, timed or not, include those on the perfect crystal, and the semilocal search for the defect's structures."]}}